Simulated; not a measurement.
{"formula": "GaPoBr", "space_group": "P2_1/c", "property": "point defect", "of": {"defect": "Nd on Ga's site"}, "method": {"name": "r²SCAN+rVV10 supercell at one k-point, searched from several starting structures in PBEsol, corrected for its size, and set against HSE06's band edges, with the 4f electrons of Nd held in the core, as many as Nd³⁺ has", "program": "VASP 6.6.1, with our DFT code for the band edges and the permittivity, and pydefect 0.10.1 for the correction", "known_error": "This sort of defect wasn't checked systematically, but donors' levels deeper than 0.1 eV were 0.4 eV from measured ones on average, and anion vacancies' 0.6 eV; any level at which the 4f shell of Nd gains or loses an electron is missing, and so is any charge that needs one, and localised holes were up to 0.8 eV too deep; formation energies were 0.5 eV off for Schottky and Frenkel pairs, nearly all in halides, and a like calculation of neutral oxygen vacancies was 0.8 eV off."}, "notes": ["Charges from +2 to −2 were calculated, in a supercell of 48 atoms whose images lie 11.0 Å apart. There, at one mean-value k-point, away from Γ, VASP relaxed 17 defect structures with PBEsol, and then, with r²SCAN+rVV10, the best at each charge that the defect held. A relaxation stops, often at its first step in the second functional, once it is predicted to gain under 4 meV more in the first or 8 meV in the second, and that gain is counted. One that runs out of steps may have up to 50 meV left. The size correction (after Kumagai and Oba) uses a static permittivity of 6.0 to 12.3 by axis.", "The competing phases have Nd only as trivalent, so a real phase with another valence could raise the defect's least cost.", "The 4f electrons of Nd are held in the core, so any band edge, level or trapping that they would bring is left out.", "The remaining notes are on the crystal's structure and ground state.", "Nearly all the compounds of Po from which the hull is built are copies of like elements' compounds, so a missing competing phase is likelier than usual.", "Without spin–orbit coupling, the gap in r²SCAN+rVV10 of a compound of Pb, Bi or Po can be far wider than the real one, as it is in PbTe and Bi₂Te₃.", "With spin–orbit coupling a gap in r²SCAN+rVV10 is usually too narrow, so it needn't be nearer the real one than the gap without."], "caution": "Some of these results are doubtful; see the notes after them.", "values": {"host_band_gap_eV": 2.19, "stable_charges": [1, 0], "transition_levels": [{"charges": "+1/0", "above_valence_band_eV": 0.22, "below_conduction_band_eV": 1.98}], "formation_energy_with_fermi_level_at_valence_band_top_eV": {"+2": 2.18, "+1": 1.82, "0": 2.04}, "formation_energy_with_fermi_level_in_mid_gap_eV": 2.04, "growth_for_these_energies": {"favours_the_defect": "most", "chemical_potentials_from_elements_at_0_K_eV": {"Nd": -5.41, "Ga": -0.59}, "in_equilibrium_with": ["elemental Po", "solid Ga₃Po₃Br (structure by analogy)", "solid NdBr₃ from the Materials Project"]}, "unpaired_electrons_outside_4f_shells": {"+1": 1, "0": 0}}, "structure": {"cell": {"a": 7.424, "b": 7.317, "c": 8.154, "beta": 117.71}, "sites": [["Ga", "4e", 0.0341, 0.1999, 0.3983], ["Po", "4e", 0.2063, 0.6379, 0.9322], ["Br", "4e", 0.3195, 0.1153, 0.0833]], "relaxed_in": "r²SCAN+rVV10", "starting_structure": "a guess, made by putting other elements into another crystal's structure, with its cell estimated from like compounds, by learned potentials and a fit to DFT's volumes"}, "ground_state": {"method": "r²SCAN+rVV10", "program": "our DFT code", "energy_above_hull_meV_per_atom": 20, "magnetic_order": "none"}, "notes_on_the_results": {"notes": ["Aligned by the mean electrostatic potential, HSE06's valence-band top lies 0.22 eV below r²SCAN+rVV10's, and its conduction-band bottom 0.18 eV above r²SCAN+rVV10's, whose gap is 1.79 eV with the supercell's settings. These values leave out spin–orbit coupling, which narrows the ground state's gap by 0.56 eV. Unless it is said below, a deep level stays put while those edges move, so its depth changes by that edge's shift.", "At the level (+1/0) the hole is localised on and around one Po (one with 2 Ga and 1 Nd neighbours), though it is at the point of spreading. Its energy is taken from the orbital that it empties, in the distorted cell with that orbital filled, since r²SCAN would spread it out, and moves with the valence-band top from r²SCAN to HSE06. In our tests holes that spread this far over their neighbours came out 0.2 to 0.3 eV too deep in a cell of the usual size.", "At a charge of 0, it has 3 Br at 2.76 to 3.16 Å and 3 Po at 3.20 to 3.32 Å, where Ga had 1 Br at 2.37 Å and 3 Po at 2.72 to 2.76 Å, and lies 0.8 Å off the site, and one Po atom has moved 0.9 Å away from the defect's site. At a charge of +1 the defect has the localised hole. 31% of its orbital is on one Po, with 16% on another Po and 20% in all on two Br, up to 6.9 Å away. The first Po's 2 bonds to Ga, of 2.67 to 2.76 Å, lengthen by 0.05 Å, and its bond to Nd, of 3.21 Å, shortens by 0.01 Å.", "At a charge of +2 it or the atoms near it can rearrange, but the best such structure that was found misses being stable by 0.36 eV where it comes nearest: it has 4 Br at 2.80 to 3.14 Å and 2 Po at 3.14 to 3.25 Å, where Ga had 1 Br at 2.37 Å and 3 Po at 2.72 to 2.76 Å (of which 1 Po is now 4.03 Å away), and lies 1.1 Å off the site, and one Po atom has moved 1.3 Å away from the defect's site, and one Br and one Po have formed a bond of 2.78 Å.", "The following capture's numbers are only for information, and aren't settled, since the carrier is loosely trapped, and in GaN such a one's emission came out 0.8 eV too low. At a charge of +1 the defect can capture an electron from the conduction-band bottom, which frees 1.98 eV. The atoms then move, by 5.3 amu^½ Å in mass-weighted distance, and give 0.25 eV to phonons, so the emission peaks at 1.72 eV. Of that relaxation, 0.08 eV is the correction for the cell's size, mostly for the ions' polarisation beyond it. The motion and its forces are only those within the cell. By the forces that set off that motion, the phonons' mean energy is 15 meV, and so the Huang–Rhys factor is 17. That makes the band 0.14 eV wide at half its height in the cold, and 0.27 eV at 300 K. The two states' parabolas cross 2.9 eV up, which is the classical barrier to capture without light. Any error in HSE06's gap passes into these energies.", "Br₂ is taken as no richer than at 1000 K and 1 bar, and all else is at 0 K. The supercell's shape and volume were held, and the strain around this Nd reaches its images, so the formation energies may be too high or too low.", "At a charge of +1 the hole is no deeper than so loose a carrier can come out too deep, so it may not be localised at all. An electron that might trap itself beside it wasn't sought. Only the nearest neighbours are listed, so longer bonds may be left out.", "The remaining notes are on the crystal's structure and ground state.", "The crystal lies 20 meV per atom above another structure of this formula, one built by analogy with a form of GaTeCl, in space group Pnnm."]}, "run_times": {"this_property": ["Our DFT code, r²SCAN single point (12 atoms, 30 k-points): 18 s on 4 vCPUs (Intel Xeon).", "Our DFT code, r²SCAN single point (12 atoms, 5×5×5 k-mesh): 14 s on 16 vCPUs (Intel Xeon).", "Our DFT code, r²SCAN single point with band energies (12 atoms, 30 k-points, bands at 85 k-points): 25 s on 16 vCPUs (Intel Xeon).", "Our DFT code, r²SCAN single point with band energies, 3 runs (12 atoms): from 23 s (30 k-points, bands at 10 k-points) to 44 s (48 k-points, bands at 4 k-points) on 4 vCPUs (Intel Xeon), summing to 1.7 min.", "Our DFT code, HSE06 single point with band energies (12 atoms, 30 k-points, bands at 2 k-points): 3.3 min on 16 vCPUs (Intel Xeon).", "Our DFT code, r²SCAN DFPT Γ-point phonons, permittivity and Born charges with their ground state (12 atoms, 36 k-points, 360-point k-mesh for the field's response in a reduced basis): 26 min on 16 vCPUs (Intel Xeon).", "pydefect, finite-size charge corrections, 22 runs: 2 to 5 s each on 4 vCPUs, summing to 58 s.", "Its runs, timed or not, include those on the perfect crystal, and any on an element, but not those behind its hull of competing phases."]}}